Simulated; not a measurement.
{"material": "amorphous SiO₂/largely crystalline HfO₂ with an oxide layer of 50% La and 50% Ta", "family": "dipole layers between amorphous silica and largely crystalline hafnia", "design": {"dopant": "La", "codopant": "Ta", "share": 50}, "added_cations_1e14_per_cm2": {"La": 3.63, "Ta": 3.63}, "method": "Learned potentials made this structure. NEP89 quenched the two films, and PET-MAD relaxed them, and then, with every mass set to 25 u, melted the middle of the stack at 5000 K, held it at 3200 K for 4.5 ps, cooled it to 1400 K in 9 ps and then to 100 K, and relaxed it. r²SCAN at 500 eV (PAW, Γ point, dipole correction) then relaxed it for up to 12 steps, towards 0.12 eV/Å. Atoms tagged 0 stayed where the potentials put them, and those tagged 2 moved as one body. The undoped stacks' and crystalline oxides' values were calculated beforehand in the DFT code, with the same PAW files. A threshold shift is the vacuum step of a blank, which is the same stack with a layer of HfO₂, less this stack's.", "check_against_measurements": "This method missed its check: for six elements, differences between mean shifts were 0.32 V off, where 0.25 was allowed and predicting no change gives 0.44. That supports a large change's direction, and not its size. The other quantities are unchecked.", "limits": "There is no silicon channel, gate metal or fixed charge, and the layer was put at the interface by hand. The potentials have no explicit long-range electrostatics. PET-MAD's energies favour large dipoles more than r²SCAN's do, so it probably exaggerates differences between layers. The slab's free faces can set its gap. The melt's height is fixed by an assumed volume for each oxide, which the added thickness mostly repeats.", "note": "This is one small glass. Its step scatters from glass to glass by 0.6 to 1.2 V, depending on the layer, so only the mean of many is a prediction. A state's shares are as the DFT code divides it among the atoms, and another division would give other shares.", "zero_of_the_shifts": "The blank only adds HfO₂ to HfO₂, which should shift nothing, yet its vacuum step lies 0.26 ± 0.05 V from that of the stack with no layer, for an unknown cause. So the zero of these shifts is unsure by about that much, and those from the blank were mostly more negative than the measured ones.", "threshold_shift_of_all_cells_V": {"mean": -0.384, "standard_error": 0.066, "cells": 128, "mean_from_the_stack_with_no_layer": -0.119}, "r2SCAN": {"vacuum_step_hafnia_less_silica_eV": -0.738, "slab_gap_eV": 4.315, "highest_filled_state_shares": {"Si": 0.0, "O": 0.94, "Hf": 0.06, "La": 0.0, "Ta": 0.0}, "lowest_empty_state_shares": {"Si": 0.0, "O": 0.36, "Hf": 0.12, "La": 0.19, "Ta": 0.33}, "threshold_shift_V": -0.224, "largest_force_left_eV_per_angstrom": 0.118, "dopants": {"La": {"effective_coordination_number": 4.31, "oxygen_bond_angstrom": 2.394, "share_of_its_oxygens_on_Si": 0.19, "share_of_its_oxygens_on_Hf": 0.5}, "Ta": {"effective_coordination_number": 5.06, "oxygen_bond_angstrom": 1.938, "share_of_its_oxygens_on_Si": 0.16, "share_of_its_oxygens_on_Hf": 0.53}}, "Si_O_Si_bridges": 46, "oxygens_on_one_Si": 4, "O_O_bonds": 0}, "structure_from_the_learned_potentials": {"cell_angstrom": [10.5, 10.5, 30.0], "elements": "Si O Si O O Si Si O Si O O O O Si O Si O O O O Si O Si O O Si Si Si O O O O Si O O Si O O O Si O O O Si O Si O O O O O O O Si Si O O O O O O O Si Si Si O Si O O Si O O Hf Hf Hf Hf Hf O O O Hf Hf O Hf Hf O O O O O O Hf O O O O O O Hf Hf O Hf O O O O O O Hf O O O Hf O Hf O Hf Hf O O O O O Hf O Hf O O O O O Hf Hf O Hf Hf O O O O O O O O O La Ta O Ta O O O O O O O Ta O O Ta O O O O O La La La", "tags": "111100101001000000000101111000010101001010100010101100110001111111110011222122222111221121121212111112121112121222121121221212121221122121112122111111111111111111111111", "positions_angstrom": [[6.74, 4.754, 9.236], [5.362, 1.381, 12.231], [1.339, 1.658, 11.167], [4.481, 1.841, 14.654], [0.617, 8.298, 5.908], [5.634, 7.336, 8.589], [4.695, 5.529, 11.349], [6.863, 6.361, 9.038], [0.119, 8.898, 12.173], [8.092, 10.269, 7.984], [0.619, 5.64, 6.044], [5.25, 8.233, 9.843], [3.835, 1.949, 5.418], [0.667, 4.243, 6.874], [4.625, 6.351, 7.763], [8.202, 0.136, 6.39], [4.425, 3.103, 7.659], [7.179, 9.641, 5.578], [0.771, 4.534, 8.472], [8.822, 2.155, 8.619], [4.677, 1.736, 8.498], [5.166, 4.803, 9.915], [8.435, 2.931, 7.252], [2.691, 8.756, 9.655], [6.088, 5.664, 12.175], [2.065, 4.567, 11.434], [4.044, 0.918, 11.474], [1.352, 7.004, 6.504], [7.817, 1.752, 6.267], [5.42, 7.312, 5.416], [9.778, 3.491, 6.552], [0.307, 8.905, 10.537], [3.579, 0.453, 6.061], [6.74, 7.394, 16.59], [2.006, 3.444, 6.441], [3.912, 8.437, 10.694], [9.753, 10.49, 5.91], [1.272, 7.04, 8.137], [3.94, 7.008, 11.488], [5.799, 8.831, 5.983], [4.055, 9.788, 11.557], [2.869, 7.014, 5.956], [1.492, 3.204, 10.786], [7.788, 0.97, 9.033], [6.238, 1.427, 8.822], [0.658, 9.84, 6.406], [7.528, 4.128, 10.525], [2.009, 0.063, 5.851], [10.169, 6.093, 10.313], [0.725, 9.852, 8.015], [8.104, 0.639, 10.57], [9.13, 9.568, 12.367], [3.978, 0.544, 7.639], [3.627, 3.347, 6.264], [10.102, 5.929, 11.954], [1.489, 0.669, 9.936], [5.976, 8.555, 7.576], [4.214, 4.76, 5.665], [7.401, 4.099, 7.775], [0.889, 5.041, 12.465], [10.274, 7.377, 12.655], [4.019, 1.621, 9.993], [7.301, 4.545, 12.128], [0.92, 5.918, 9.27], [8.912, 0.622, 11.959], [3.574, 4.514, 12.012], [1.317, 9.619, 9.496], [8.708, 5.314, 12.478], [4.566, 9.791, 5.5], [4.319, 6.324, 6.16], [10.386, 1.425, 11.905], [2.179, 5.663, 10.235], [6.877, 4.376, 23.052], [9.465, 2.623, 24.15], [4.214, 9.625, 24.143], [2.793, 4.481, 19.227], [9.467, 9.622, 24.148], [8.318, 0.876, 24.576], [5.468, 6.124, 22.567], [2.747, 6.125, 22.763], [1.631, 4.376, 23.054], [5.347, 6.097, 20.529], [3.818, 1.594, 17.147], [0.227, 2.674, 20.402], [9.464, 6.121, 24.15], [5.508, 4.378, 24.527], [8.955, 6.377, 19.202], [1.457, 4.456, 20.902], [0.258, 7.878, 24.516], [0.878, 7.88, 20.79], [6.975, 2.533, 18.948], [1.631, 7.876, 23.046], [9.438, 1.153, 20.283], [8.317, 4.376, 24.578], [1.31, 5.859, 18.626], [0.258, 4.371, 24.524], [9.496, 3.586, 18.098], [1.399, 0.885, 20.862], [2.763, 7.691, 18.12], [2.556, 0.837, 18.594], [4.048, 4.276, 17.637], [6.88, 7.87, 23.048], [4.013, 1.483, 19.784], [2.744, 2.628, 22.766], [6.66, 0.943, 20.964], [4.957, 4.557, 15.278], [6.346, 5.973, 18.745], [0.22, 2.618, 22.568], [5.482, 2.539, 20.456], [7.998, 6.122, 22.756], [6.626, 7.635, 20.688], [5.465, 2.634, 22.567], [6.881, 0.876, 23.048], [2.744, 9.626, 22.755], [0.001, 9.784, 20.535], [5.507, 0.877, 24.515], [7.742, 0.539, 19.32], [5.613, 5.698, 16.773], [8.318, 7.868, 24.576], [3.499, 9.531, 18.162], [7.993, 2.627, 22.762], [3.068, 7.879, 24.573], [9.971, 9.836, 15.207], [4.215, 2.627, 24.153], [8.698, 9.234, 19.844], [1.628, 0.875, 23.049], [6.556, 9.687, 18.348], [3.067, 0.874, 24.574], [9.444, 4.266, 20.577], [0.216, 9.627, 22.563], [5.508, 7.876, 24.519], [7.527, 7.883, 18.682], [7.936, 4.508, 19.129], [3.067, 4.379, 24.583], [4.216, 6.126, 24.152], [0.112, 6.031, 20.364], [5.467, 9.621, 22.56], [1.359, 0.534, 16.642], [6.311, 10.24, 14.475], [6.713, 4.432, 20.864], [0.223, 6.121, 22.569], [8.759, 0.94, 17.536], [0.258, 0.87, 24.522], [7.99, 9.623, 22.766], [9.664, 2.848, 15.467], [0.892, 1.098, 14.477], [3.856, 3.13, 15.9], [9.5, 6.302, 15.349], [6.361, 1.568, 13.866], [8.178, 1.24, 13.214], [2.612, 1.405, 12.192], [2.099, 3.402, 15.428], [6.79, 1.986, 15.783], [3.603, 6.568, 19.63], [4.239, 4.22, 20.534], [6.901, 3.414, 13.17], [0.132, 9.478, 16.94], [1.252, 8.004, 16.752], [1.198, 9.685, 13.012], [8.348, 2.615, 16.729], [7.35, 4.379, 17.038], [4.014, 6.996, 16.865], [1.641, 2.77, 18.873], [0.924, 9.839, 18.779], [9.021, 8.54, 17.343], [8.348, 8.053, 14.911], [0.254, 4.965, 16.332], [5.232, 10.256, 16.531]]}, "structure_after_r2SCAN": {"cell_angstrom": [10.5, 10.5, 30.0], "elements": "Si O Si O O Si Si O Si O O O O Si O Si O O O O Si O Si O O Si Si Si O O O O Si O O Si O O O Si O O O Si O Si O O O O O O O Si Si O O O O O O O Si Si Si O Si O O Si O O Hf Hf Hf Hf Hf O O O Hf Hf O Hf Hf O O O O O O Hf O O O O O O Hf Hf O Hf O O O O O O Hf O O O Hf O Hf O Hf Hf O O O O O Hf O Hf O O O O O Hf Hf O Hf Hf O O O O O O O O O La Ta O Ta O O O O O O O Ta O O Ta O O O O O La La La", "tags": "111100101001000000000101111000010101001010100010101100110001111111110011222122222111221121121212111112121112121222121121221212121221122121112122111111111111111111111111", "positions_angstrom": [[6.75, 4.759, 9.232], [5.449, 1.381, 12.196], [1.416, 1.668, 11.121], [4.599, 1.942, 14.585], [0.617, 8.298, 5.908], [5.634, 7.336, 8.589], [4.721, 5.547, 11.344], [6.863, 6.361, 9.038], [0.205, 8.945, 12.152], [8.092, 10.269, 7.984], [0.619, 5.64, 6.044], [5.276, 8.233, 9.846], [3.835, 1.949, 5.418], [0.667, 4.243, 6.874], [4.625, 6.351, 7.763], [8.202, 0.136, 6.39], [4.425, 3.103, 7.659], [7.179, 9.641, 5.578], [0.771, 4.534, 8.472], [8.822, 2.155, 8.619], [4.677, 1.736, 8.498], [5.181, 4.798, 9.913], [8.435, 2.931, 7.252], [2.734, 8.76, 9.629], [6.125, 5.698, 12.142], [2.106, 4.583, 11.41], [4.106, 0.941, 11.473], [1.352, 7.004, 6.504], [7.817, 1.752, 6.267], [5.42, 7.312, 5.416], [9.778, 3.491, 6.552], [0.345, 8.938, 10.514], [3.579, 0.453, 6.061], [6.865, 7.546, 16.495], [2.006, 3.444, 6.441], [3.938, 8.455, 10.692], [9.753, 10.49, 5.91], [1.272, 7.04, 8.137], [3.961, 7.027, 11.491], [5.799, 8.831, 5.983], [4.084, 9.811, 11.543], [2.869, 7.014, 5.956], [1.563, 3.216, 10.75], [7.788, 0.97, 9.033], [6.238, 1.427, 8.822], [0.658, 9.84, 6.406], [7.574, 4.159, 10.503], [2.009, 0.063, 5.851], [10.197, 6.125, 10.302], [0.725, 9.852, 8.015], [8.13, 0.618, 10.558], [9.208, 9.602, 12.367], [3.978, 0.544, 7.639], [3.627, 3.347, 6.264], [10.15, 5.975, 11.941], [1.578, 0.68, 9.891], [5.976, 8.555, 7.576], [4.214, 4.76, 5.665], [7.401, 4.099, 7.775], [0.915, 5.046, 12.43], [10.382, 7.418, 12.628], [4.044, 1.645, 9.995], [7.354, 4.602, 12.093], [0.936, 5.92, 9.264], [8.978, 0.649, 11.925], [3.604, 4.536, 12.014], [1.365, 9.63, 9.477], [8.74, 5.395, 12.45], [4.566, 9.791, 5.5], [4.319, 6.324, 6.16], [10.448, 1.441, 11.815], [2.212, 5.674, 10.21], [7.013, 4.549, 22.94], [9.6, 2.796, 24.038], [4.35, 9.798, 24.031], [2.936, 4.64, 19.137], [9.602, 9.795, 24.036], [8.453, 1.049, 24.464], [5.604, 6.297, 22.455], [2.882, 6.298, 22.651], [1.766, 4.549, 22.942], [5.483, 6.254, 20.423], [3.95, 1.732, 17.071], [0.353, 2.845, 20.286], [9.599, 6.294, 24.038], [5.644, 4.551, 24.415], [9.095, 6.54, 19.093], [1.596, 4.625, 20.792], [0.393, 8.051, 24.404], [1.028, 8.048, 20.677], [7.112, 2.693, 18.835], [1.766, 8.049, 22.935], [9.578, 1.32, 20.179], [8.452, 4.549, 24.466], [1.448, 6.025, 18.522], [0.393, 4.544, 24.412], [9.627, 3.726, 18.011], [1.544, 1.052, 20.734], [2.886, 7.835, 18.03], [2.684, 1.004, 18.526], [4.177, 4.418, 17.535], [7.015, 8.044, 22.936], [4.155, 1.662, 19.69], [2.879, 2.801, 22.655], [6.803, 1.11, 20.856], [5.094, 4.687, 15.187], [6.475, 6.122, 18.642], [0.355, 2.791, 22.456], [5.635, 2.701, 20.346], [8.134, 6.295, 22.644], [6.758, 7.798, 20.573], [5.6, 2.807, 22.455], [7.016, 1.049, 22.937], [2.879, 9.799, 22.643], [0.135, 9.955, 20.426], [5.642, 1.05, 24.403], [7.883, 0.691, 19.22], [5.745, 5.845, 16.676], [8.453, 8.041, 24.464], [3.609, 9.68, 18.117], [8.129, 2.8, 22.65], [3.203, 8.052, 24.462], [10.099, 9.992, 15.129], [4.35, 2.8, 24.041], [8.836, 9.395, 19.742], [1.764, 1.048, 22.937], [6.696, 9.846, 18.24], [3.203, 1.047, 24.462], [9.583, 4.436, 20.468], [0.352, 9.8, 22.451], [5.644, 8.049, 24.408], [7.661, 8.039, 18.586], [8.076, 4.678, 19.035], [3.202, 4.552, 24.472], [4.351, 6.299, 24.04], [0.252, 6.205, 20.254], [5.602, 9.794, 22.448], [1.492, 0.686, 16.54], [6.446, 10.299, 14.434], [6.855, 4.601, 20.757], [0.359, 6.294, 22.458], [8.911, 1.095, 17.445], [0.393, 1.044, 24.41], [8.126, 9.796, 22.654], [9.774, 2.994, 15.378], [0.961, 1.264, 14.411], [3.987, 3.263, 15.816], [9.612, 6.425, 15.265], [6.46, 1.631, 13.829], [8.289, 1.322, 13.169], [2.672, 1.443, 12.175], [2.233, 3.531, 15.332], [6.909, 2.091, 15.712], [3.737, 6.709, 19.524], [4.385, 4.384, 20.428], [6.968, 3.461, 13.121], [0.277, 9.617, 16.854], [1.396, 8.148, 16.64], [1.293, 9.743, 12.954], [8.463, 2.761, 16.649], [7.481, 4.532, 16.944], [4.162, 7.179, 16.785], [1.775, 2.94, 18.767], [1.04, 9.992, 18.667], [9.164, 8.685, 17.247], [8.463, 8.222, 14.841], [0.39, 5.121, 16.257], [5.3, 10.312, 16.456]]}, "run_times": ["melt and quench of 2 cells with the learned potential PET-MAD, 64 runs (168 atoms): 2,310 to 6,753 s each on 4 vCPUs (AMD EPYC, Intel Xeon).", "r²SCAN relaxation, 128 runs (168 atoms): 128 to 709 s each on 16 vCPUs (AMD EPYC, Intel Xeon).", "HSE06 single point, 4 runs (168 atoms): 451 to 754 s each on 16 vCPUs (AMD EPYC)."]}